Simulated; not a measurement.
{"property": "core-level binding energies and their shifts (XPS)", "surface": "Ru(0001), with a quarter layer of O in hcp hollows (2×2)", "species": "B2H6 (diborane), after a reaction on the surface. It is split into B2H5 (bonded to the surface's Ru) and H (bonded to the surface's Ru). Within the adsorbate 2 B–H bonds opened.", "structure_from": "r²SCAN+rVV10 in our DFT code relaxed it, after a search with a learned potential. That search was for the whole adsorbate and met this product on the way, so other products may lie lower, and the barrier to it wasn't calculated. In that functional it lies at -2.03 eV from the clean slab and the free adsorbate.", "series": ["Core levels of the products of the adsorption of B2H6 on metals with adsorbed O, changing the metal, with its usual cover of O", "Core levels of the products of the adsorption of B2H6 on the metals, nitrides and oxides that meet in selective deposition, changing the surface", "Core levels of the products of the adsorption of B2H6 on Ru(0001), changing how the surface is ended"], "slab": "The slab was cut from the bulk crystal, with 4 atomic layers. The lowest 2 are held at the bulk's places. Here its cell has 64 Ru, 4 O, 2 B and 6 H in all, on 1.01 nm², which makes 0.99 of the added species per nm².", "definition": "A binding energy is the energy that takes one electron out of that atom's core shell, with the other electrons relaxed and the nuclei held, as in the main line of an X-ray photoelectron spectrum (XPS). It counts from the Fermi level. For a shift from a gas, the clean face's work function is added. A shift is this line less the other, so that a positive one is a higher binding energy. Its initial-state part is the change in the depth of the shell's Kohn–Sham level without a hole, and its final-state part is the rest, which is negative where the hole is better screened. Satellites, multiplets and vibrations are left out.", "method": "Plane-wave PAW DFT in VASP 6.6.1, in r²SCAN, RPBE and PBEsol, all on that one structure, with a cutoff of 450 eV, real-space projectors, Gaussian smearing of 0.15 eV, a shifted 3×3 mesh, and the Coulomb kernel cut off across the vacuum. The PAW files are Ru, O, B and H. Each energy is the difference of two self-consistent total energies, with and without the hole (ΔSCF). The hole is spherical and has no spin, and the rest of the core is frozen. The runs have no spin. The electron goes to the Fermi level. Our own classical correction, for a charge and its mirror image with the calculated dipole, takes out the repulsion of the hole's periodic images. Charges are Bader's, from critic2, and count the hole's own. They're only a rough guide to a shift, since a hole makes its atom's basin swell, and the border between two atoms of one element moves easily. So a species' gain of Bader electrons overstates what the hole draws from the slab, most of all where its atom is bonded to the surface. A bond here is a distance within about 0.4 Å of the sum of two covalent radii.", "scale": "The calculation gives only differences, so each functional is made to match one measured line of each element, which no shift depends on: B 1s at 199.98 eV in BCl3 gas (as given by Beach, 1985); Ru 3d5/2 at 280 eV from the Fermi level in ruthenium (as given by the X-Ray Data Booklet).", "known_errors": "Our lab check was on faces of metals, clean and with atoms or small molecules. r²SCAN missed 19 measured shifts of the substrate's own top atoms by 0.07 eV on average, or 20% of their mean size (RPBE by 0.06 eV and PBEsol by 0.06 eV), and by 0.1 at most, and had the right sign in 15 of the 15 of 0.2 eV or more. It missed 34 binding energies by 0.20 eV on average, or 0.05% (RPBE by 0.26 eV and PBEsol by 0.27 eV), and by 0.7 at most. In a change of those from one species or surface to another it missed by 0.29 eV, or 23% of the changes' mean size. That met our own marks. It had no case like this one, with such a species on this sort of substrate, so these values' errors may be larger. On the molecules by which we chose the PAW files, r²SCAN's shifts differed on average from those of all-electron PySCF, whose whole core relaxes, by 0.10 eV for B (3%; 5 molecules; 0.12 eV in the final-state part alone) and 0.34 eV for Ru (5%; 3 molecules; 0.07 eV in the final-state part alone). In tests on Al, Cu or Ru, a line moved by 0.02 eV on average and 0.07 at most with the holes twice as far apart, at the same coverage (6 holes, in PBEsol); by 0.01 eV on average and 0.02 at most with a finer k-mesh (6 holes, in PBEsol); by 0.04 eV on average and 0.14 at most with a cutoff of 600 eV and exact projectors (6 holes, in r²SCAN). At the top of a tall species the holes' distance moved one by 0.11 eV. No thicker slab of a metal was tested. No shift of a surface species from a free molecule was checked against measurements, and such a one also has the error of the face's vacuum level. The lines are for this coverage, and include the field of the species in the other cells. In three PBEsol tests outside metals, a quarter of the coverage moved a line by 0.14 to 0.37 eV, or 14 to 27% of the species' change to the vacuum level. A line also depends on its structure: bonds 0.02 Å shorter moved one molecule's Hf 4f by 0.22 eV.", "substrate": {"about": "Its own lines are of a hole in a supercell of 96 atoms of the bulk crystal, at the slab's calculated lattice. The scales' crystals have lattices of their own, so even a pure metal's line can differ a little from the one that sets its scale.", "binding_energy_eV": {"Ru 3d5/2": {"r²SCAN": 279.99, "RPBE": 280.0, "PBEsol": 279.99}}, "clean_face's_work_function_eV": {"r²SCAN": 5.21, "RPBE": 5.02, "PBEsol": 5.3}, "work_function_with_the_species_in_r²SCAN_eV": 5.11}, "lines": [{"line": "B 1s", "atom": "B1", "which_is": "B in B2H5, bonded to 3 H and B, and to 2 Ru of the surface", "atoms_like_it_with_itself": 2, "bond_lengths_ang": {"H": [1.2, 1.34, 1.35], "B": [1.81], "surface Ru": [2.18, 2.32]}, "height_over_the_clean_face's_outermost_heavy_atom_ang": 0.7, "binding_energy_eV": {"r²SCAN": 188.67, "RPBE": 189.08, "PBEsol": 188.98}, "shifts": [{"from": "free B2H6's B bonded to 4 H and B", "eV": {"r²SCAN": -2.92, "RPBE": -3.0, "PBEsol": -2.73}, "initial-state_part_in_r²SCAN_eV": 0.74, "final-state_part_in_r²SCAN_eV": -3.66}], "in_r²SCAN": {"bader_charge_without_and_with_the_hole_e": [1.18, -0.44], "species'_gain_of_bader_electrons_with_the_hole": 0.98, "correction_for_the_hole's_images_already_included_eV": -0.01}}, {"line": "Ru 3d5/2", "atom": "Ru2", "which_is": "surface Ru bonded to H and 9 Ru, and to 2 B of the species", "atoms_like_it_with_itself": 1, "bond_lengths_ang": {"H": [1.78], "Ru": "2.65 to 2.75", "species B": [2.18, 2.18]}, "height_over_the_clean_face's_outermost_heavy_atom_ang": -1.1, "binding_energy_eV": {"r²SCAN": 279.76, "RPBE": 279.78, "PBEsol": 279.75}, "shifts": [{"from": "the substrate's own line", "eV": {"r²SCAN": -0.24, "RPBE": -0.22, "PBEsol": -0.25}, "initial-state_part_in_r²SCAN_eV": -0.32, "final-state_part_in_r²SCAN_eV": 0.08}], "in_r²SCAN": {"bader_charge_without_and_with_the_hole_e": [-0.02, -0.35], "correction_for_the_hole's_images_already_included_eV": 0.0}}, {"line": "Ru 3d5/2", "atom": "Ru3", "which_is": "surface Ru bonded to H, O and 9 Ru", "atoms_like_it_with_itself": 2, "bond_lengths_ang": {"H": [1.89], "O": [2.0], "Ru": "2.55 to 2.84"}, "height_over_the_clean_face's_outermost_heavy_atom_ang": -1.1, "binding_energy_eV": {"r²SCAN": 280.09, "RPBE": 280.07, "PBEsol": 280.06}, "shifts": [{"from": "the substrate's own line", "eV": {"r²SCAN": 0.09, "RPBE": 0.07, "PBEsol": 0.07}, "initial-state_part_in_r²SCAN_eV": 0.15, "final-state_part_in_r²SCAN_eV": -0.06}], "in_r²SCAN": {"bader_charge_without_and_with_the_hole_e": [0.28, -0.04], "correction_for_the_hole's_images_already_included_eV": 0.0}}, {"line": "Ru 3d5/2", "atom": "Ru4", "which_is": "surface Ru bonded to H, O and 9 Ru, and to B of the species", "atoms_like_it_with_itself": 2, "bond_lengths_ang": {"H": [1.74], "O": [2.04], "Ru": "2.56 to 2.88", "species B": [2.32]}, "height_over_the_clean_face's_outermost_heavy_atom_ang": -1.0, "binding_energy_eV": {"r²SCAN": 280.28, "RPBE": 280.25, "PBEsol": 280.24}, "shifts": [{"from": "the substrate's own line", "eV": {"r²SCAN": 0.28, "RPBE": 0.26, "PBEsol": 0.24}, "initial-state_part_in_r²SCAN_eV": 0.23, "final-state_part_in_r²SCAN_eV": 0.05}], "in_r²SCAN": {"bader_charge_without_and_with_the_hole_e": [0.27, -0.05], "correction_for_the_hole's_images_already_included_eV": 0.0}}], "agreement_of_the_functionals": {"shifts_whose_sign_they_agree_on": 3, "shifts_whose_sign_they_disagree_on": 0, "other_shifts_within_0.1_eV_of_zero_in_one_or_more": 1, "their_mean_span": "0.09 eV, or 10% of the shifts' mean size"}, "clean_face's_top_atoms'_binding_energies_in_r²SCAN_eV": ["Ru bonded to O and 9 Ru, 1.1 Å deep: 280.10", "Ru bonded to 9 Ru, 1.2 Å deep: 279.49", "Ru bonded to 12 Ru, 3.2 Å deep: 280.20"], "structure": {"about": "In Å, with z along the outward normal. The atoms with lines are numbered, and the rest of the species and the slab's nearest atoms follow.", "cell_ang": [[10.788, 0.0, 0.0], [-5.394, 9.343, 0.0], [0.0, 0.0, 20.0]], "atoms": ["B1 0.00 0.00 0.00", "Ru2 -0.90 -0.81 -1.81", "Ru3 0.39 -3.23 -1.82", "Ru4 -2.33 1.48 -1.72", "B -1.81 0.01 -0.01", "H -2.44 -0.69 0.74", "H -0.91 0.57 0.80", "H -2.64 1.09 -0.05", "H 0.83 1.07 -0.05", "H 0.62 -0.70 0.75", "Ru 0.54 1.47 -1.72", "H -0.89 -2.28 -0.81", "O 1.86 -2.45 -0.70", "O -0.89 2.50 -0.71", "Ru -0.90 -5.42 -1.86", "Ru -4.89 1.45 -1.86", "Ru 0.43 -4.70 -3.94", "O -3.65 -2.45 -0.70", "Ru -2.19 -3.24 -1.82", "Ru -0.90 -2.42 -3.94", "Ru -3.63 -0.78 -1.85", "Ru 0.46 -0.02 -3.94", "Ru -2.26 -0.02 -3.95", "Ru 1.80 -5.50 -1.95", "Ru -3.59 2.27 -3.95", "Ru 1.79 -2.37 -3.99", "Ru 1.82 -0.79 -1.85", "Ru -0.90 2.29 -3.97", "Ru 3.23 -3.21 -1.87", "Ru -0.90 3.98 -1.89", "Ru 3.09 1.46 -1.86", "Ru -3.60 -5.50 -1.95"]}, "run_times": ["the ground state of a slab in VASP, in PBEsol and then RPBE and then r²SCAN (76 atoms): 1,335 s on 16 vCPUs (AMD EPYC).", "a core hole of a slab in VASP, in PBEsol and then RPBE and then r²SCAN, 4 runs (76 atoms): 1,066 to 2,102 s each on 16 vCPUs (AMD EPYC, Intel Xeon)."]}